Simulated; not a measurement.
{"formula": "CsTlMnCl4", "space_group": "P2_1/m", "property": "magnetocrystalline anisotropy and orbital moments", "method": {"name": "r²SCAN with spin–orbit coupling, in the projected form, by second variation", "program": "dft", "known_error": "On insulators with first-row d³ or high-spin d⁵ ions in our tests, it missed the measured anisotropy by up to 0.35 meV per magnetic atom. On eight of those in the DFT code, second variation missed by up to 0.13 meV, which was half of that crystal's measured value, and gave the wrong sign for one with a tiny anisotropy. r²SCAN has no unique form for spins that can tilt. On 60 random magnets with small cells, in the DFT code but with older PAW data and coarser k-meshes, the spin–orbit part in its multicollinear form, which we trust less, differed from the projected form's by a median of 21%, and had the other sign for 6. In the projected form, second variation came within 10% of self-consistent runs for 56 of the 58 of those that had both."}, "notes": ["These values belong to the calculated collinear order, which may well not be the real one, and another order would have others.", "The anisotropy is for 0 K, and includes the dipolar energy. We haven't tested the orbital moments against measurements.", "An element's sites are numbered as they come in the structure.", "The remaining notes are on the crystal's structure and ground state.", "In our tests on five chlorides and bromides, the gap in r²SCAN with a U was up to 1.5 eV too narrow.", "With spin–orbit coupling a gap in r²SCAN+U+rVV10 is usually too narrow, so it needn't be nearer the real one than the gap without.", "r²SCAN+U+rVV10 can choose the wrong magnetic order, or give one to a crystal that really has none."], "caution": "Some of these results are doubtful; see the notes after them.", "values": {"anisotropy_constant_MJ_per_m3": 0.006, "anisotropy_energy_meV_per_magnetic_atom": 0.008, "easy_axis": "[1 0 0.18]", "hard_axis": "[0.20 0 1]", "direction_is_clear_of_the_known_error": false, "orbital_moments_μB": {"spins along [1 0 0.18]": {"Mn": 0.005}, "spins along b": {"Mn": 0.005}}}, "structure": {"cell": {"a": 6.428, "b": 7.179, "c": 10.125, "beta": 113.59}, "sites": [["Cs", "2e", 0.1493, 0.25, 0.4047], ["Tl", "2e", 0.3248, 0.25, 0.984], ["Mn", "2e", 0.6788, 0.25, 0.788], ["Cl", "2e", 0.8804, 0.25, 0.0423], ["Cl", "2e", 0.9081, 0.25, 0.6586], ["Cl", "4f", 0.556, 0.4858, 0.2715]], "relaxed_in": "r²SCAN+U+rVV10 (U = 1.7 eV on Mn)", "starting_structure": "a calculated one from the Alexandria database"}, "ground_state": {"method": "r²SCAN+U+rVV10", "program": "dft", "energy_above_hull_meV_per_atom": 54, "magnetic_order": "antiferromagnetic"}, "notes_on_the_results": {"notes": ["In the calculated order, spins are opposed in all of the Mn–Mn pairs at 5.85 Å and in half at 6.43 Å. The real crystal's pattern can be another.", "Spin–orbit coupling is added to the collinear state by second variation. In r²SCAN the spin moments within atomic spheres are Mn ±4.23, Cl1 ±0.05, Cl2 ±0.05, Cl3 ±0.05 μB. This calculation leaves out the U, so its moments and gap differ from the ground state's. Without spin–orbit coupling, and on a rough k-mesh, the gap is about 3.6 eV.", "The easiest direction comes out as [1 0 0.18]. Spins along b cost 0.0080 meV per magnetic atom more, and along [0.20 0 1], the hardest, 0.0232. The barrier between the first two is K = 0.0060 MJ/m³. K is less than semilocal functionals usually miss by in an insulator, so which direction is easier isn't settled.", "In meV per magnetic atom, the energy along b less that along [1 0 0.18] is made of +0.0015 from spin–orbit coupling in second variation and +0.0065 from the dipolar fields between the atoms (without a sample's shape). Half the change in each element's spin–orbit energy is Cs +0.0008, Tl +0.0050, Mn −0.0020, Cl −0.0026. That splits what two elements cause together equally between them, and would add up to the first part if second order were exact.", "Orbital moments are means over a site's atoms, projected on orthogonalised (Löwdin) atomic orbitals, in second variation, and positive where parallel to the atom's spin.", "The elements' parts nearly cancel, so second variation may be far off a self-consistent result.", "The dipolar part is summed over the spin density of the run without spin–orbit coupling. It leaves out each atom's field on itself, taking an atom to be all the points that lie nearest to it. With touching spheres as the atoms, it would be +0.0066 meV per magnetic atom, in place of +0.0065.", "In its projected form, r²SCAN sees the spin density only along the direction that is being tested, so a tilt of the spins away from that direction has no exchange field.", "The finest k-mesh has 192 points, with a smearing of 0.05 eV. The directions are compared by their free energies at that smearing. The PAW data and the cutoff, of 528 eV, are the defaults of the DFT code."]}, "run_times": {"this_property": ["r²SCAN single point (14 atoms, 24 k-points, spin-polarised): 19 s on 4 vCPUs (Intel Xeon).", "NumPy and SciPy, dipolar sum over the spin density: 13 s on 4 vCPUs (Intel Xeon).", "r²SCAN single point with force-theorem magnetic anisotropy, continued from the converged state, 2 runs (14 atoms, 24 k-points, spin-polarised): 50 s and 2.6 min (192-point k-mesh for the non-self-consistent bands) on 4 vCPUs (Intel Xeon).", "Together these used 16 vCPU-minutes."]}}